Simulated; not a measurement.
{"formula": "Li2HfTiIr2Sn2", "space_group": "P-4m2", "property": "effective masses", "method": {"name": "r²SCAN without spin–orbit coupling or phonons, as the bare bands' conductivity masses, averaged over each edge's carriers at 300 K", "program": "The DFT code and BoltzTraP2 26.3.1", "known_error": "In our tests against HSE06 with spin–orbit coupling, r²SCAN's mean masses were 8% off for the electrons of 12 semiconductors and 13% off for the holes of nine, which were mostly too light."}, "notes": ["A carrier's mass is the harmonic mean over directions.", "The distance to the next band is the least at one k-point, among the states within 0.1 eV of the edge.", "Spin–orbit coupling on its heavy atoms can change the masses markedly.", "The remaining notes are on the crystal's structure and ground state.", "In an intermetallic compound, boride, carbide or silicide of a transition metal, the gap in r²SCAN can be too wide as well as too narrow."], "values": {"electron_mass_mₑ": 1.1, "electron_masses_by_direction_mₑ": {"in the ab plane": 1.3, "along c": 0.83}, "electron_density_of_states_mass_mₑ": 1.0, "effective_density_of_conduction_states_at_300_K_per_cm3": 2.6e+19, "conduction_bottom_at": "M", "distance_to_the_next_conduction_band_eV": 0.24, "hole_mass_mₑ": 0.76, "hole_masses_by_direction_mₑ": {"in the ab plane": 0.63, "along c": 1.3}, "hole_density_of_states_mass_mₑ": 1.4, "effective_density_of_valence_states_at_300_K_per_cm3": 4e+19, "valence_top_at": "R", "distance_to_the_next_valence_band_eV": 0.02}, "structure": {"cell": {"a": 4.491, "c": 6.358}, "sites": [["Li", "2g", 0, 0.5, 0.2632], ["Hf", "1a", 0, 0, 0], ["Ti", "1c", 0.5, 0.5, 0.5], ["Ir", "2g", 0, 0.5, 0.7445], ["Sn", "1b", 0.5, 0.5, 0], ["Sn", "1d", 0, 0, 0.5]], "relaxed_in": "r²SCAN", "starting_structure": "a calculated one from the Open Quantum Materials Database"}, "ground_state": {"method": "r²SCAN", "program": "dft", "energy_above_hull_meV_per_atom": 4, "magnetic_order": "none"}, "run_times": {"this_property": ["r²SCAN single point with band energies, 2 runs (8 atoms, 64 k-points): 15 s (bands at 50 k-points) and 17 s (bands at 67 k-points) on 4 vCPUs (Intel Xeon).", "r²SCAN single point with band energies, 4 runs (8 atoms, 64 k-points): from 11 s (bands at 253 k-points) to 22 s (bands at 320 k-points) on 16 vCPUs (Intel Xeon), summing to 68 s.", "BoltzTraP2, band interpolation and Boltzmann transport (8 atoms, 9 bands, 601 irreducible k-points): 27 s on 4 vCPUs (AMD EPYC).", "Together these used 22 vCPU-minutes."]}}